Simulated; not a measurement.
{"formula": "Nb2NiS4", "space_group": "C2/m", "property": "Bader charges", "method": {"name": "r²SCAN, with Bader's analysis of the density", "program": "our DFT code", "known_error": "In our tests on over 100 crystals, our DFT code's and VASP's mean charges of an element differed by 0.01 e in the median, and by about 0.3 e at most, in perchlorates, where our DFT code's match a calculation with all the electrons."}, "notes": ["A Bader charge is not an oxidation state: in a salt it's usually smaller, and in an alloy it also counts how the atoms share the space.", "Our own script averages the atoms' charges, and gives any maximum of the density on a bond between two like atoms of a non-metal or metalloid to those atoms.", "Electrons between the atoms, as in an electride, count as an atom's unless the density has a maximum there.", "The remaining notes are on the crystal's structure and ground state.", "Without a U, r²SCAN can turn an insulating sulfide or selenide with moments into a metal, as r²SCAN did GaV₄S₈ in our tests, though most such metals had no gap in HSE06 either.", "r²SCAN can give a metal moments that are too large, or that the real one lacks, and can choose the wrong order."], "caution": "The crystal's structure or ground state is in some doubt; see the notes after the results.", "values": {"mean_charges_e": {"Ni": 0.75, "Nb": 1.57, "S": -0.97}, "mean_basin_volumes_Å3": {"Ni": 10.4, "Nb": 12.8, "S": 20.5}}, "structure": {"cell": {"a": 12.847, "b": 3.398, "c": 6.039, "beta": 116.61}, "sites": [["Ni", "2a", 0, 0, 0], ["Nb", "4i", 0.2577, 0, 0.3093], ["S", "4i", 0.1036, 0, 0.4426], ["S", "4i", 0.3674, 0, 0.0244]], "relaxed_in": "r²SCAN", "starting_structure": "a calculated one from the Alexandria database"}, "ground_state": {"method": "r²SCAN", "program": "our DFT code", "energy_above_hull_meV_per_atom": 88, "magnetic_order": "antiferromagnetic"}, "notes_on_the_results": {"notes": ["The remaining notes are on the crystal's structure and ground state.", "The crystal lies 88 meV per atom above another structure of this formula, one built by analogy with a form of CsNb₂S₄, in space group Pnnm.", "In its magnetic order, a distortion strains the crystal by up to 0.3%, which is averaged out in the structure that is given."]}, "run_times": {"this_property": ["Our DFT code, r²SCAN single point with Bader charges (14 atoms, 432 k-points, spin-polarised): 3.0 min on 16 vCPUs (Intel Xeon)."]}}